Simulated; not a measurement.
{"film": "amorphous In–Ga oxide (In:Ga = 3:1)", "defect": "one added H", "method": "Plane-wave PAW DFT in VASP 6.6.1, with the potentials In_d, Ga_d_GW, Zn, O and H, at 450 eV, in a periodic amorphous cell of about 72 metal atoms, made self-consistent at the one k-point (¼, ¼, ¼). Each run begins with a rough one in PBEsol, which in a charged cell gives a BRMIX warning, as it starts from neutral atoms. Every run is a single point at a structure that r²SCAN relaxed in our DFT code, in a cell that a learned potential had quenched. A defect's structure is a minimum from a search about one site. It needn't be the lowest there, nor its charge the stable one. The cell has one defect for about 100 O, and a uniform background cancels any charge. Its O are matched to the perfect film's by the least movement, which also names any vacant site, and a distance from the defect is from the nearest of that site and its H. r²SCAN and LAK are meta-GGAs, and HSE06 is a screened hybrid. A shift is a core electron's binding energy, as XPS sees it, less its element's mean in the perfect cell. An initial-state shift has no hole, and is that of the depth of r²SCAN's 1s level, for the metals too. A shift with the hole comes from the cost in total energy of taking an electron from one atom's O 1s, In 3d, Ga 2p or Zn 2p shell and out of the cell, while the valence electrons relax, without spin, and the atoms and the other core electrons are held. That cost less the 1s level's depth is set against its mean over eight O, or two atoms of that metal, drawn at random from the perfect cell, and the difference is added to the initial-state shift. A defect's cell is aligned with the perfect one on the levels of the half of the atoms that lie furthest from the defect. The atoms described are any hydroxyl's O, the nearest metal to any H on metal and, where electrons are trapped, the nearby metal or pair of metals whose spheres gain most s electrons in r²SCAN. Beside an H, those must also match the metals that hold the electrons in our DFT code. If that leaves no O or no metal, the most changed one is added, which is that within 4 Å whose 1s level the defect moves most, up or down. In, Ga and Zn count as bonded to O within 2.65, 2.35 and 2.5 Å, and to H within 2.45, 2.2 and 2.25, and H to O within 1.3.", "film's_making": "The film is modelled by 8 cubic, periodic and stoichiometric cells of 180 atoms, with no surface and no hydrogen of their own. A learned potential cooled each from a melt, at 10 K/ps from 1,900 to 700 K, at no pressure. r²SCAN relaxed the cells to zero pressure, though a cube keeps a shear stress of about 1 GPa, and aged them: it put a vacancy (neutral, and +2) or a proton at each O, or a hydride beside each metal atom, relaxed, undid that and relaxed again, and kept any form that was over 0.04 eV lower with no O–O or metal–metal bond. A wider search can still find lower ones. A sputtered or ALD film isn't made so, and its structure may differ.", "known_errors": "An initial-state shift can have the wrong sign beside a defect: in our first 450 or so defects, r²SCAN's hole added 0.4 to 1.0 eV at a hydroxyl, and took 0.3 to 1.0 eV from a metal with trapped electrons, 0.2 ± 0.1 from a hydride's metal and 0.1 ± 0.2 from an O beside a vacancy. Beside a charged defect that was alone, with no free carriers, the shifts would be roughly 0.2 eV higher for each positive charge and lower for each negative one, which can be 100% of them, and that isn't added. The few drawn atoms leave the zero of the shifts with a hole unsure by about 0.04 eV, or 8% of a shift of 0.5 eV. In five defects' cells, a cutoff of 600 eV or four k-points moved r²SCAN's shifts by at most 0.01 eV, or 2% of their mean size. Between gases, such shifts were within about 5% of those of PySCF with all electrons, though each metal had only two or three gases. No larger cell was tried, and no second code has repeated a film.", "lab_check": "Against hydroxyls' measured O 1s shifts in eight crystalline hydroxides and oxyhydroxides, r²SCAN's were 14% (0.16 eV) off on average, mostly too small, which passes our bar of 25%. LAK's and HSE06's were 12% off. In amorphous InGaZnO₄, ZnGa₂O₄ and ZnAl₂O₄, seven separations of O 1s from a metal's line, less the same in that metal's own oxide, were 92% (0.23 eV) off in r²SCAN, which misses that bar, though the sources themselves scatter by 0.1 to 0.3 eV. The shifts of metal–metal bonds in GaSe and InSe had the right sign and were 33% too small, but are too few for a test. No shift at a vacancy or a hydride was checked.", "series": "XPS shifts: added H atoms in amorphous In–Ga oxide (In:Ga = 3:1)", "cell": {"name": "cell 1, site 98", "atoms_with_no_defect": "In54 Ga18 O108", "side_Å": 13.27, "film's_density_g/cm³": 6.51}, "charge": "−1", "hydrogen_is": "H on metal", "atoms_within_4_Å_of_the_defect_or_described_below,_by_their_numbers_in_this_cell,_xyz_in_Å": "H 180: 0.00 0.00 0.00; In 24: -0.96 -1.44 0.55; In 21: 1.69 0.80 0.90; O 171: 2.21 0.51 -1.11; O 179: 0.70 -0.08 2.52; O 80: 0.38 -2.55 -0.78; O 98: 0.70 2.64 0.38; O 123: -2.71 -0.43 -0.46; O 152: -2.03 -0.30 2.11; In 28: 1.77 -1.38 -2.07; In 27: -3.08 1.20 1.01; O 99: -0.21 -2.84 2.01; O 112: -1.59 0.54 -3.10; O 177: 3.27 -0.55 1.45; In 52: -0.66 1.21 3.40; O 103: -1.70 2.59 2.12; O 76: -2.42 -3.07 0.40; In 29: 1.43 3.37 -1.50; In 22: 1.55 -1.90 3.12; O 170: -0.54 3.16 -2.33; Ga 64: -0.47 3.77 1.22", "about_this_form": ["This form came from a search for H on metal, which usually isn't the lowest at this charge: in r²SCAN a hydroxyl beside a metal–metal bond is often lower."], "atoms": [{"line": "O 1s of atom 179", "is": "the most changed O within 4 Å", "neighbours_(and_how_many_O_each_metal_has)": "In at 2.07 Å (6 O), In at 2.10 Å (6 O), In at 2.10 Å (5 O)", "from_the_defect_Å": 2.62, "in_the_perfect_film": "In at 2.08 Å (5 O), In at 2.17 Å (5 O), In at 2.22 Å (7 O), In at 2.28 Å (6 O)", "moved_from_there_Å": 0.71, "initial-state_shift_in_r²SCAN_eV": -0.71, "of_which_the_change_from_the_perfect_film_eV": -1.06, "shift_with_the_hole_eV": {"r²SCAN": -0.75, "LAK": -0.77, "HSE06": -0.78}}, {"line": "In 3d of atom 24", "is": "the nearest metal to an H on metal", "neighbours": "O at 2.16, 2.19, 2.20, 2.21 and 2.25 Å; H at 1.81 Å; nearest metal In at 3.24 Å", "from_the_defect_Å": 1.81, "in_the_perfect_film": "O at 2.09, 2.16, 2.18, 2.19, 2.24 and 2.28 Å; nearest metal In at 3.20 Å", "moved_from_there_Å": 0.13, "initial-state_shift_in_r²SCAN_eV": -0.42, "of_which_the_change_from_the_perfect_film_eV": -0.22, "shift_with_the_hole_eV": {"r²SCAN": -0.56, "LAK": -0.61, "HSE06": -0.61}}], "other_atoms_within_4_Å": {"columns": "the atom (and its neighbours), its distance from the defect in Å, its initial-state shift in r²SCAN, and the change in that from the perfect film, in eV", "rows": ["In 21 (5 O and 1 H, was 5 O) 2.07 -0.54 -0.24", "O 171 (In3) 2.52 -0.30 -0.25", "O 80 (In4, was In3) 2.69 -0.49 -0.07", "O 98 (In2Ga) 2.76 -0.21 -0.22", "O 123 (In4) 2.78 -0.36 -0.29", "O 152 (In4) 2.95 -0.29 -0.22", "In 28 (6 O) 3.06 -0.39 0.20", "In 27 (6 O) 3.46 0.35 -0.09", "O 99 (In4) 3.49 -0.20 -0.11", "O 112 (In2Ga) 3.53 -0.57 0.00", "O 177 (In2Ga, was In3Ga) 3.62 -0.59 -0.26", "In 52 (6 O, was 5 O) 3.67 0.02 -0.34", "O 103 (In3Ga) 3.75 0.62 -0.10", "O 76 (In2Ga) 3.93 -0.14 -0.09", "In 29 (5 O) 3.95 0.12 -0.04", "In 22 (6 O, was 7 O) 3.97 -0.34 -0.33", "O 170 (In2Ga) 3.97 -0.17 -0.01", "Ga 64 (4 O) 3.99 -0.16 -0.05"]}, "initial-state_shifts_in_r²SCAN_of_the_cell's_108_O": {"mean_change_from_the_perfect_film_of_the_12_within_4_Å_eV": -0.22, "greatest_eV": {"here": 1.17, "at_the_same_sites_in_the_perfect_film": 1.23}, "number_over_+0.8_eV": {"here": 2, "at_the_same_sites_in_the_perfect_film": 3}}, "rough_addition_to_the_shifts_beside_the_defect_if_it_were_alone,_with_no_background_or_free_carriers,_as_a_point_charge_in_the_film's_calculated_static_permittivity_eV": -0.17, "mean_seconds_for_one_hole_on_16_vCPUs,_with_the_last_two_starting_from_r²SCAN's_orbitals": {"the start in PBEsol": 340, "r²SCAN": 572, "LAK": 990, "HSE06": 3034}, "run_times": ["r²SCAN ground state, with core levels and field gradients, in VASP, 2 runs (180 to 181 atoms): 640 to 1,015 s each on 16 vCPUs (AMD EPYC, Intel Xeon).", "single points with a core hole in r²SCAN, then LAK, then HSE06, in VASP, 2 runs (181 atoms): 3,114 to 6,763 s each on 16 vCPUs (AMD EPYC, Intel Xeon).", "LAK ground state, with core levels and field gradients, in VASP (181 atoms): 939 s on 16 vCPUs (AMD EPYC).", "HSE06 ground state, with core levels and field gradients, in VASP (181 atoms): 3,210 s on 16 vCPUs (Intel Xeon)."]}